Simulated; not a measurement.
{"formula": "P2O5", "space_group": "Fdd2", "property": "point defect", "of": {"defect": "N on O's site", "site": ["O", "16b", 0.0709, 0.3637, 0.4746]}, "method": {"name": "DD-RSH-CAM supercell at one k-point, with the atoms held where r²SCAN left them after a search in PBEsol, and corrected for its size", "program": "VASP 6.6.1, with our DFT code for the band gap and the permittivities, and pydefect 0.10.1 for the correction", "known_error": "Four deep acceptors' levels were 0.4 to 1.2 eV deeper than measured."}, "notes": ["Charges from +1 to −1 were calculated, in a supercell of 84 atoms whose images lie 10.6 Å apart. There, at one mean-value k-point, away from Γ, VASP relaxed twelve defect structures with PBEsol, and then, with r²SCAN, the best at each charge that the defect held. A relaxation stops, often at its first step in the second functional, once it is predicted to gain under 4 meV more in the first or 8 meV in the second, and that gain is counted. One that runs out of steps may have up to 50 meV left. The size correction (after Kumagai and Oba) uses a static permittivity of 3.5 to 5.6 by axis. Of three sites it is on the one that is lowest at a charge of −1, by 0.16 and 2.36 eV in PBEsol. Its other charges were started only there, and on another site its levels may differ.", "Each charge's spin was chosen at a k-point that splits degenerate levels, and in PBEsol unless another came close there, so a higher one may be the true one. Only the nearest neighbours are listed, so longer bonds may be left out.", "In our tests on nine oxides of Zn, Cd or main-group metals, DD-RSH-CAM's gap was always wider than the measured one, by 0.7 eV on average. So this gap may be too wide, and levels may lie nearer one edge or both than is given.", "The remaining notes are on the crystal's structure and ground state.", "A real form can lie above another if it is made at high pressure or temperature. DFT can also misrank two forms, as r²SCAN puts rutile above anatase, and hcp Co above bcc.", "The gap in r²SCAN is typically 20 to 30% too narrow, by our tests."], "caution": "Some of these results are doubtful; see the notes after them.", "values": {"host_band_gap_eV": 10.76, "stable_charges": null, "transition_levels": [{"charges": "+1/0", "above_valence_band_eV": null, "below_conduction_band_eV": null}, {"charges": "0/-1", "above_valence_band_eV": 4.36, "below_conduction_band_eV": 6.4}]}, "structure": {"cell": {"a": 8.137, "b": 16.367, "c": 5.32}, "sites": [["P", "16b", 0.0802, 0.0753, 0], ["O", "8a", 0, 0, 0.1431], ["O", "16b", 0.0709, 0.3637, 0.4746], ["O", "16b", 0.0842, 0.3062, 0.0188]], "relaxed_in": "r²SCAN", "starting_structure": "a measured one from the Crystallography Open Database"}, "ground_state": {"method": "r²SCAN", "program": "our DFT code", "energy_above_hull_meV_per_atom": 7, "magnetic_order": "none"}, "notes_on_the_results": {"notes": ["VASP then ran DD-RSH-CAM on three of the defect's structures and on the perfect cell, with the atoms held. Those are the states that were stable in r²SCAN or might become so, and the hybrid hasn't tested any other charge. The valence-band top is the perfect cell's highest level, moved by r²SCAN's step from its k-point to the true top, and the gap of 10.8 eV is DD-RSH-CAM's by our DFT code. DD-RSH-CAM's share of exact exchange falls from 100% at short range to 41% at long range, which is the inverse of the crystal's electronic permittivity, and is half way between at 0.3 Å.", "The study in r²SCAN has these doubts. At a charge of +1, but for the move of the valence-band top to HSE06's, holes are bound hardly more deeply than in the perfect crystal, if at all, and may lie on the host. So that charge isn't counted. Whether a charge more positive than 0 is stable isn't known, since that turns on an energy that this method can't give. The hybrid ran only on its structures, so a level beside a charge of +1 isn't settled here either.", "As the Fermi level rises through the gap, the defect's charge seems to go from +1 to 0, then −1. (+1/0) isn't settled, and came out 2.22 eV above the valence-band top and 8.54 eV below the conduction-band bottom. (0/−1) lies 4.36 eV above the valence-band top and 6.40 eV below the conduction-band bottom.", "Counting from the valence-band top, the study from r²SCAN's energies, in HSE06's gap of 7.6 eV, has (+1/0) at 0.77 eV; (0/−1) at 2.67 eV. That puts (+1/0) 6.85 eV and (0/−1) 4.95 eV below HSE06's conduction-band bottom. Not all of that study's levels are settled.", "At a charge of −1, it has 2 P at 1.54 Å, where O had 2 P at 1.58 Å. At a charge of 0, with one unpaired electron and 63% of the atoms' spin on one N, it has 2 P at 1.59 Å, where O had 2 P at 1.58 Å. At a charge of +1, with two unpaired electrons and 62% of the atoms' spin on one N, it has 2 P at 1.66 Å, where O had 2 P at 1.58 Å.", "At a charge of +1, DD-RSH-CAM leaves a force of 3.4 eV/Å, net of any in the perfect cell, on an atom, so that state might gain up to some tenths of an eV by relaxing.", "The remaining notes are on the crystal's structure and ground state.", "The crystal lies 7 meV per atom above another structure of this formula, a measured one (COD 2003536) in space group Pnma, whose strongest bonds, judged by their lengths, form layers."]}, "run_times": {"this_property": ["Our DFT code, r²SCAN DFPT permittivity and Born charges with their ground state (14 atoms, 48 k-points, further k-points of its own for the field's response): 8 s on 16 vCPUs (AMD EPYC).", "Our DFT code, RPA@r²SCAN dielectric matrix at one q-point with its ground state (14 atoms, 3 k-points, 739 empty bands, 150 eV screening cutoff): 13 s on 16 vCPUs (AMD EPYC).", "Our DFT code, DD-RSH-CAM single point (14 atoms, 32 k-points): 43 s on 16 vCPUs (AMD EPYC).", "Our DFT code, DD-RSH-CAM's screened stand-in single point with band energies (14 atoms, 32 k-points, bands at 1 k-point): 41 s on 16 vCPUs (AMD EPYC).", "Our DFT code, r²SCAN single point (14 atoms, 48 k-points): 12 s on 4 vCPUs (AMD EPYC).", "Our DFT code, HSE06 single point with band energies (14 atoms, 32 k-points, bands at 1 k-point): 31 s on 16 vCPUs (AMD EPYC).", "Our DFT code, r²SCAN single point with band energies (14 atoms, 96 k-points, bands at 4 k-points): 17 s on 4 vCPUs (AMD EPYC).", "Our DFT code, r²SCAN DFPT Γ-point phonons, permittivity and Born charges with their ground state (14 atoms, 48 k-points, further k-points of its own for the field's response): 18 s on 16 vCPUs (AMD EPYC).", "pydefect, finite-size charge corrections, 13 runs: 2 to 4 s each on 4 vCPUs, summing to 32 s.", "Its runs, timed or not, include those on the perfect crystal, and the semilocal search for the defect's structures."]}}